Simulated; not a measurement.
{"property": "capture of carriers at a defect's level", "host": "bixbyite In₂O₃", "formula": "In2O3", "space_group": "Ia-3", "defect": "Ga on a site of In next to a vacancy of In", "symbol": "Ga_In–v_In", "level": "(-1/-2)", "lies_on": "site 2 of In's 2 kinds (6 O at a mean 2.19 Å in the crystal) and site 2 of In's 2 kinds (6 O at a mean 2.19 Å in the crystal)", "method": "Every value is calculated by DFT, and not measured, in our plane-wave PAW DFT code. Each is under its method's name: the screened hybrid HSE06; DD-r²SCAN, which is r²SCAN with a share of 1/ε∞ = 0.232 of unscreened exact exchange; the middle-range hybrid HISS; or plain r²SCAN, whose gap is too narrow. The cell has 160 sites, on r²SCAN's lattice, with one mean-value k-point and smooth cutoffs centred on 510 eV (HSE06 and HISS) and 540 eV (DD-r²SCAN and r²SCAN). Each charge's start came from a search of many sites, shapes and spins in r²SCAN and HSE06, on an earlier build. HSE06 relaxed those starts. To find two states that a downhill path joins, one charge's structure is then given the other charge and relaxed. Each method relaxed both states at those spins, and followed each along the line through the minima, with closed shells kept unpolarised. Lower electronic states were searched for at both minima's structures, and not at the other points. The points take a looser SCF tolerance than the default, which moved a test's energy by under 0.2 meV. Where the carrier leaves its orbital on the defect, the difference of the two curves is extended as a straight line. Levels have Kumagai and Oba's correction (Phys. Rev. B 89, 195205), and count from that method's own band edges. The ions beyond the cell are added, as a second vibration that a point charge displaces, to the relaxation energies, Huang–Rhys factors, light, barriers and cross-sections. Cross-sections follow Alkauskas, Yan and Van de Walle (Phys. Rev. B 90, 075202), on each method's anharmonic curves. All take HSE06's electron–phonon coupling with the bands within 26 meV of the edge, uncorrected for the cell's charge, and a point charge's Sommerfeld factor at HSE06's harmonic mean mass. That analysis is by our own code. There is no spin–orbit coupling, dispersion term, vibrational entropy or narrowing of the gap by vibrations.", "lab_check": {"result": "This kind missed most of the marks that were set before it was compared with measurements. Only its levels passed. The figures are HSE06's, mostly for Si, Ge and GaN, and no gate oxide or silicon nitride was checked.", "levels": "Passed in HSE06 and DD-r²SCAN, and missed in the other two. 55 of 57 were found, and missed by 0.13 eV on average (10% of the gap), and by up to 0.67. DD-r²SCAN's missed by 0.13, HISS's by 0.18 and r²SCAN's by 0.28. Differences within a host missed by 0.14 eV, which is 90% of their mean size, though those over 0.2 eV had the right sign in 93% of pairs. The only three in oxides (Ga₂O₃ and ZnO) were all about 0.4 eV too shallow (34 to 71% of their depth). HSE06's gaps of GaN and AlN are 8% too narrow, and the other hybrids' 5 to 16% too wide. Oxides' gaps may be further off.", "relaxation_energies": "Missed. 20 were too large by 0.17 eV on average (53% of the measured mean), as an offset and not a factor, and the other hybrids' were larger still. In GaN about 0.07 eV of that comes from how the measured ones are defined. Changes within a host were good to 28%, and those over 0.1 eV had the right sign in 96% of pairs. Ten phonon energies were 37% too low, largely as they leave out the ions beyond the cell.", "light": "Missed. All 16 energies were too low, by 0.45 eV on average (17%; DD-r²SCAN's missed by 12% and HISS's by 11%) and by up to 1.3 in ZnO, though changes over 0.2 eV within a host all had the right sign. Ten widths in GaN were within 11% on average, but their order was unreliable.", "cross_sections": "Missed badly. 30 of 44 got a value. The 16 that release under three times their relaxation energy were off by a median factor of 10, and by up to 10⁵. The other 14 were off by a median factor of about 6,000, and by up to 10¹⁰ or more, nearly all too low, as were all 7 at attractive centres.", "barriers": "Missed. The cross-sections' own had a value for only 11, which missed by 0.02 eV on average, or as much as their size. Of the 16 classical barriers on the curves, 8 were under 0.1 eV, and the rest were 0.12 to 2.3 eV. So a high barrier or a small cross-section here doesn't show that the real capture is slow."}, "known_error": "A random sample, of 69 levels of 25 defects, was repeated in HSE06 in a cell about twice as large, at one k-point. In gaps over 2 eV the levels moved by 0.3% of the gap on average, the relaxation energies by 1.5% of their mean and the barriers by 5% of theirs. In narrower gaps those were 1.3%, 7% and 27%, the last mostly in a few cases. Cross-sections typically moved under twofold, but at worst by over 10⁵ (in Ge). By the later, fuller set of those repeats, about one in nine distances between the minima, and one in seven Huang–Rhys factors, moved by 10% or more. Searching 26 crossings in all coordinates changed their barriers by about 20% of their mean, and lowered 5 by over 0.1 eV. In a small cell, VASP's HSE06 repeated 172 sums of the two relaxation energies to 0.3% of their mean in the wider gaps, and to 0.5% in the narrower. In one more it ended in another electronic state, and was 55% higher. A barrier that rests on an extended curve is rough. Searching 61 defects again, with three times the random moves, found a lower state at 7 of their 183 stable charges (4%).", "definitions": "Q is the mass-weighted distance along the straight line from the higher charge's minimum (x = 0) to the lower's (x = 1). A charge's relaxation energy is its energy at the other's structure above its own minimum. Its phonon energy is from the cell's curvature along Q about that minimum, and its Huang–Rhys factor counts the phonons in its relaxation. A barrier on the curves is the least classical energy at which the two states meet, with the carrier at its band's edge. Tunnelling or a crossing off the line can make a real activation energy far lower, and a repulsive centre's field adds to it. Marcus's is (released − λ)²/4λ, for the mean relaxation energy λ, where the two are within twofold. A capture is inverted if it releases more than the final charge's relaxation energy. Light's energies are vertical ones, between the level and that band's edge. They're given where they lie in the gap and both charges keep the carrier on the defect, and don't show that it glows. A width is at half height, for a Gaussian. It takes one vibration along the line for all those in the cell, and so is narrower than they would give wherever soft and stiff ones both take part. A cross-section is for direct capture by many phonons alone, into one final structure, and is the coefficient over √(3kT/m), with the density-of-states mass. It leaves out capture through excited or hydrogen-like states, other vibrations, Auger capture and light, so a real one can be far larger. The carrier is taken to be in its band, though many oxides trap holes by themselves. A host's atom between the sites, with an empty site beside it, has sometimes just swung aside by about 1 Å, with its bonds whole. A small v is a vacancy.", "notes_with_values_in_HSE06_unless_they_name_another_method": ["In this host HSE06 traps a hole with no defect, about 0.12 eV from its band's edge. So a defect binds one only by as much as its level is deeper than that.", "Some of these results are doubtful; see the notes after them."], "band_gap_eV": {"HSE06": 2.6, "DD-r²SCAN": 3.52, "HISS": 3.55, "r²SCAN": 1.67}, "level_above_valence_band_eV": {"HSE06": 2.23, "DD-r²SCAN": 2.47, "HISS": 2.75, "r²SCAN": 1.18}, "distance_between_the_minima_u½Å": {"HSE06": 5.86, "DD-r²SCAN": 6.05, "HISS": 6.29, "r²SCAN": 5.43}, "longest_move_of_an_atom_Å": {"HSE06": 0.89, "DD-r²SCAN": 0.93, "HISS": 0.99, "r²SCAN": 0.77}, "part_of_each_relaxation_energy_from_ions_beyond_the_cell_eV": 0.22, "states": [{"charge": -1, "net_spin_μB": 0, "structure_in_HSE06": "One O lies between the sites, with 1 O at 1.46 Å and 1 Ga at 1.88 Å. One Ga lies 0.46 Å from a 6-fold site of In, with 5 O at 1.83 to 2.09 Å. A 6-fold site of In is empty, 3.31 Å from the O and 3.41 Å from the Ga. A 4-fold site of O is empty, 1.26 Å from the O and 2.46 Å from the Ga. The two empty sites are 2.23 Å apart. Those two atoms are 1.88 Å apart.", "relaxation_energy_eV": {"HSE06": 2.66, "DD-r²SCAN": 2.91, "HISS": 3.69, "r²SCAN": 1.21}, "phonon_energy_meV": {"HSE06": 55, "DD-r²SCAN": 55, "HISS": 59, "r²SCAN": 50}, "Huang_Rhys_factor": {"HSE06": 47.0, "DD-r²SCAN": 52.0, "HISS": 62.0, "r²SCAN": 23.0}}, {"charge": -2, "net_spin_μB": 1, "structure_in_HSE06": "One Ga lies on a 6-fold site of In, with 6 O at 1.90 to 2.12 Å. A 6-fold site of In is empty, 3.46 Å from the Ga.", "relaxation_is_a_rough_one_from_an_extended_curve_in": "HSE06, DD-r²SCAN, HISS and r²SCAN", "relaxation_energy_eV": {"HSE06": 3.64, "DD-r²SCAN": 4.19, "HISS": 4.35, "r²SCAN": 3.04}, "phonon_energy_meV": {"HSE06": 28, "DD-r²SCAN": 29, "HISS": 30, "r²SCAN": 26}, "Huang_Rhys_factor": {"HSE06": 130.0, "DD-r²SCAN": 140.0, "HISS": 140.0, "r²SCAN": 110.0}}], "electron_capture": {"reaction": "Ga_In–v_In(-1) + e⁻ → Ga_In–v_In(-2)", "centre": "repulsive", "energy_released_eV": {"HSE06": 0.38, "DD-r²SCAN": 1.05, "HISS": 0.8, "r²SCAN": 0.48}, "Marcus's_barrier_eV": {"HSE06": 0.61, "DD-r²SCAN": 0.44, "HISS": 0.65}, "no_cross_section": "No usable electron–phonon coupling was obtained."}, "hole_capture": {"reaction": "Ga_In–v_In(-2) + h⁺ → Ga_In–v_In(-1)", "centre": "attractive", "energy_released_eV": {"HSE06": 2.23, "DD-r²SCAN": 2.47, "HISS": 2.75, "r²SCAN": 1.18}, "barrier_on_the_curves_eV": {"r²SCAN": 0.0}, "Marcus's_barrier_eV": {"HSE06": 0.07, "DD-r²SCAN": 0.08, "HISS": 0.1}, "no_cross_section": "No usable electron–phonon coupling was obtained."}, "agreement_between_methods": {"the_level_lies": {"in the gap's upper half": "HSE06, DD-r²SCAN, HISS and r²SCAN"}, "the_lower_barrier_on_the_curves_is": {"the hole's": "HSE06, DD-r²SCAN, HISS and r²SCAN"}, "the_electron's_capture_is": {"not inverted": "HSE06, DD-r²SCAN, HISS and r²SCAN"}, "the_hole's_capture_is": {"not inverted": "HSE06, DD-r²SCAN, HISS and r²SCAN"}, "range_of_λ_among_the_hybrids_as_percent_of_its_mean": 24}, "atoms_in_HSE06": {"orbital_that_takes_the_carrier": "By Löwdin's projections at x = 0.5 and one k-point, which can make like atoms differ, it has 48% on O1 (mostly p) and 36% on O2 (mostly p), and 2% on the half of the atoms that is furthest from the defect.", "bonds_and_near_distances_that_change_most_Å_from_-1_to_-2": ["O1–O2 1.456 → 2.460", "O8–O1 5.495 → 4.756", "O9–O1 4.017 → 3.282", "O7–O1 3.782 → 3.098", "In2–O1 2.904 → 2.339", "In1–O1 2.908 → 2.360", "O2–Ga1 2.524 → 2.058", "In3–O2 2.607 → 2.268", "O1–Ga1 1.882 → 2.029"], "columns": "atom | place at x = 0, in Å from the defect's middle | move to x = 1, in Å | moments at x = 0 and 1, in μB | Bader charges likewise", "nearest_atoms": ["O1 | 0.81 -0.70 0.67 | -0.66 -0.07 -0.59 | 0.00 0.84 | -0.70 -0.79", "Ga1 | 0.92 1.17 0.82 | 0.09 -0.29 0.06 | 0.00 0.00 | 1.98 2.00", "O2 | 1.86 -1.03 1.62 | 0.12 0.30 0.10 | 0.00 0.10 | -0.75 -1.28", "O3 | -0.07 2.14 -0.37 | 0.09 -0.12 0.09 | 0.00 0.02 | -1.29 -1.28", "O4 | 2.10 1.84 2.19 | 0.03 0.09 0.01 | 0.00 0.00 | -1.32 -1.32", "O5 | -0.57 1.51 2.18 | 0.05 -0.10 0.03 | 0.00 0.00 | -1.32 -1.32", "O6 | 2.54 1.51 -0.47 | 0.03 -0.08 0.02 | 0.00 0.00 | -1.33 -1.33", "O7 | -0.47 -0.87 -2.88 | -0.04 0.02 -0.06 | 0.00 0.01 | -1.25 -1.25", "O8 | -2.62 1.55 -2.98 | -0.01 0.00 -0.01 | 0.00 0.00 | -1.26 -1.26", "In1 | -1.66 -2.22 0.89 | 0.05 0.07 -0.04 | 0.00 0.01 | 1.96 1.98", "In2 | 0.68 -2.22 -1.80 | -0.06 0.07 0.05 | 0.00 0.01 | 1.94 1.96", "O9 | -3.00 -1.37 -0.40 | -0.03 0.00 -0.01 | 0.00 0.01 | -1.27 -1.28", "O10 | -3.18 1.73 0.04 | 0.01 -0.02 0.00 | 0.00 0.00 | -1.30 -1.30", "O11 | -0.57 -3.44 -0.51 | -0.03 -0.07 -0.01 | 0.00 0.00 | -1.30 -1.31", "In3 | 3.52 0.41 3.04 | -0.03 -0.02 -0.03 | 0.00 0.00 | 1.96 1.96"]}, "curves_in_HSE06": {"columns": "x | Q in u½Å | the cell's energy in eV above its own minimum, of Ga_In–v_In(-1) | of Ga_In–v_In(-2). Brackets mark a point that the curve leaves out, as one charge's electrons are changing their state there or before it, and a dash one that wasn't obtained.", "points": ["-0.36 | -2.13 | 2.643 | (4.056)", "-0.28 | -1.67 | 1.441 | (2.854)", "-0.20 | -1.18 | 0.635 | (2.049)", "-0.12 | -0.73 | 0.218 | (1.633)", "0.00 | 0.00 | 0.000 | (1.415)", "0.12 | 0.73 | 0.155 | (1.566)", "0.25 | 1.47 | 0.521 | (1.820)", "0.38 | 2.20 | 0.982 | 1.226", "0.50 | 2.93 | 1.458 | 0.737", "0.62 | 3.66 | 1.878 | 0.402", "0.75 | 4.40 | 2.170 | 0.179", "0.88 | 5.13 | 2.337 | 0.046", "1.00 | 5.86 | 2.435 | 0.000", "1.22 | 7.15 | 2.596 | 0.165", "1.41 | 8.28 | 2.906 | 0.621", "1.61 | 9.42 | (3.523) | 1.408", "1.81 | 10.62 | – | 2.596"]}, "host_crystal": {"primitive_cell_Å": ["5.0785 5.0785 5.0785", "5.0785 -5.0785 -5.0785", "-5.0785 5.0785 -5.0785"], "supercell_matrix": [[-1, 1, 0], [-1, -1, -2], [-1, -2, -1]], "nearest_image_Å": 14.4, "means_over_directions_in_r²SCAN": {"optical_permittivity": 4.31, "static_permittivity": 10.5, "mean_longitudinal_optical_phonon_meV": 70}, "masses_of_one_band_and_valley_in_HSE06": {"electron": {"density_of_states": 0.22, "harmonic_mean": 0.22}, "hole": {"density_of_states": 5.0, "harmonic_mean": 4.4}}}, "notes_on_the_results": {"notes_with_values_in_HSE06_unless_they_name_another_method": ["This Ga_In–v_In(-1) lies 0.24 eV above the lowest that was found at that charge, and so is metastable. The level between the two charges' lowest states is at 2.46 eV from the valence band's edge.", "At the other charge's structure Ga_In–v_In(-1) has a lower electronic state than the one whose values are given: by 1.16 eV in HSE06 (net spin 2 μB), 1.56 eV in DD-r²SCAN (net spin 2 μB), 1.89 eV in HISS (net spin 2 μB) and 0.60 eV in r²SCAN (net spin 2 μB).", "Ga_In–v_In(-2) is never the lowest charge (a negative U), by at least 0.24 eV: -1 and -3 are equal at 2.22 eV from the valence band's edge, though their lowest states and its own aren't all on one kind of site.", "In HSE06, DD-r²SCAN, HISS and r²SCAN an atom moves by over 0.6 Å, so one straight vibration describes the change only roughly."]}, "run_times": ["HSE06 relaxation and search for lower electronic states in our DFT code, 4 runs (159 atoms): 24 to 35 s each on one H100.", "HSE06 in our DFT code: both charges' relaxations, the points of both curves, and the searches for lower electronic states (159 atoms): 297 s on one H100.", "HSE06 relaxation of the perfect supercell, and band edges in the primitive cell, in our DFT code (160 atoms): 18 s on one H200.", "DD-r²SCAN in our DFT code: both charges' relaxations, the points of both curves, and the searches for lower electronic states (159 atoms): 448 s on one H100.", "DD-r²SCAN relaxation of the perfect supercell, and band edges in the primitive cell, in our DFT code (160 atoms): 17 s on one H100.", "HISS in our DFT code: both charges' relaxations, the points of both curves, and the searches for lower electronic states (159 atoms): 394 s on one H100.", "HISS relaxation of the perfect supercell, and band edges in the primitive cell, in our DFT code (160 atoms): 38 s on one H200.", "r²SCAN in our DFT code: both charges' relaxations, the points of both curves, and the searches for lower electronic states (159 atoms): 1,357 s on 32 vCPUs (AMD EPYC 9755).", "r²SCAN relaxation of the perfect supercell, and band edges in the primitive cell, in our DFT code (160 atoms): 28 s on 32 vCPUs (AMD EPYC)."]}